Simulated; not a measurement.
{"step": "RuH2* → RuH* + H*", "face": "RuAl(110)", "about": "Part of a network of reactions for the thermal atomic layer deposition of RuAl on itself. The slab was cut from the crystal at rev-vdW-DF2's lattice (a = 2.993 Å), and is 6.3 Å thick, with its lowest 50% of atoms held and Al and Ru outermost. In rev-vdW-DF2 its surface energy is 42% above that of the lowest face that was tried, (100), at chemical potentials midway between those of the film's equilibria with its two neighbouring solids. In rev-vdW-DF2's tests of this slab with Cl, CO and an adatom, a finer k-mesh than the energies' moved an energy of adsorption by up to 0.007 eV (0.4%), a wider cell (where the site was the same) by 0.01 eV (0.6%), and more held layers by 0.05 eV (2.7%), where the percentages are of those energies' mean size. The clean slab has no moment in rev-vdW-DF2, but r²SCAN+rVV10 has a magnetic state that is 1 meV an atom lower, which isn't used.", "method": "Plane-wave PAW DFT in our DFT code. rev-vdW-DF2 made the structures and vibrations, from starts that learned potentials proposed, and r²SCAN+rVV10, optB88-vdW and RPBE are single points on those structures. optB88-vdW is close kin to rev-vdW-DF2, so their agreement shows little, and RPBE has no dispersion, so it binds large fragments too weakly. A star marks what is adsorbed. Each fragment is alone in its cell on a clean face, where a film that grows is crowded and rough. Energies are electronic, with no zero-point energy unless they say so. The slab is Al32Ru32, with its lowest 32 atoms held, in a cell of 1.01 nm² by 22.5 Å, with a dipole correction. Its k-mesh is 2×2 shifted for structures and 3×3 for energies, which are extrapolated from a Gaussian smearing of 0.2 eV. Each energy had a search for lower electronic states. rev-vdW-DF2's also tested for a magnet, and the other methods have spin only where it found one. Wavenumbers are with the slab held still, so by the reduced mass the stretch of a bond to one of its atoms is too low, by up to about half where that atom is much the lighter. Reactants and products are each at their lowest found, and apart, from runs that aren't among those timed here. Atoms count as bonded within 1.22 times the sum of their covalent radii plus 0.1 Å, and hollows of different stacking aren't told apart.", "search": "The learned potential PET-MAD began 18 scans and 40 guesses with the bonds half made, and refined the lowest, which it also tried at 24 other places. Another learned potential climbed from 32 copies of the lowest tops. DFT tried 3 of the lowest paths, and a lower one may exist. Moves between sites and conformers are taken to be faster than the step. One calculator jumped between all these structures, which is the likely cause of any warning on its trajectory's energy.", "known_errors": ["Against 15 barriers of small molecules on Ru, Rh, Ir and NiAl, derived from measurements (three are those of functionals that match molecular beams, one of them RPBE), the mean absolute error was 0.41 eV (46% of the mean size) in rev-vdW-DF2, 0.50 (55%) in r²SCAN+rVV10, 0.35 (39%) in optB88-vdW and 0.16 (18%) in RPBE. On average rev-vdW-DF2 put the 7 from the gas 0.56 eV (77%) too low, the 5 splittings on the surface 0.29 eV (31%) too low and the 3 recombinations 0.28 eV (22%) too high. In rev-vdW-DF2, 29 differences between them of over 0.2 eV (0.87 on average) were 58% off, and 86% had the right sign. So rev-vdW-DF2 missed our pass mark (0.2 eV and 25%, with differences under 50% off and 85% right in sign). RPBE met it. Trends between faces are barely tested. No measured case had a halogen, a precursor or a large ligand, or was on Mo or a silicide.", "In all 26 whole reactions that were checked against tabulated enthalpies (of metal halides, carbonyls and RuO₄), all four methods put the way from the gaseous precursor to the film too far uphill, by a mean 1.6 to 1.9 eV a molecule (47% to 57% of the mean size). Their spread doesn't show this error, and how it's shared among the steps is unknown.", "A random 162 steps were searched again on PET-MAD alone, about three times as hard and from another seed. In rev-vdW-DF2 its top was over 0.1 eV lower (about 14% of a typical barrier) in 24, and that much higher in 11. Only 10 of the lower ones were converged saddles that lead to the products, and those were at most 0.5 eV lower.", "As a test of the program alone, VASP made r²SCAN+rVV10 single points on the same structures for 1099 steps of smaller fragments without spin. Its barriers differed from our DFT code's by a mean 0.004 eV (0.6% of their mean size), and by at most 0.03."], "outcome": "The top is a saddle that was converged on DFT's forces, with a negative curvature along its mode. DFT relaxations from its two sides gave the structures before and after it. Those could stop at 0.05 eV/Å, so either may be a shelf and no true minimum.", "top_above_the_reactants_eV": {"rev-vdW-DF2": 0.28, "r²SCAN+rVV10": 0.22, "optB88-vdW": 0.26, "RPBE": 0.15, "range": "0.13 eV, 57% of their mean size (0.06 eV without RPBE)"}, "reaction_energy_eV": {"rev-vdW-DF2": -0.21, "r²SCAN+rVV10": -0.37, "optB88-vdW": -0.22, "RPBE": -0.28, "range": "0.16 eV, 59% of their mean size (0.16 eV without RPBE)", "signs": "agree"}, "rates": {"about": "By transition-state theory, at kT/h over the highest in free energy of the top and the two sides, with no tunnelling, diffusion or count of equivalent paths. Where two fragments meet, a constant is per site, and is to be multiplied by both coverages. The adsorbate's atoms vibrate harmonically on a rigid slab, with imaginary modes and those under 50 cm⁻¹ raised to that, which understates the entropy of what is loosely bound.", "°C": [200, 300, 400], "forward": {"rev-vdW-DF2_zero_point_change_to_the_top_eV": -0.04, "rev-vdW-DF2_prefactor_over_the_top_at_300_°C_per_s": "7.4e+12", "log10_rate_constant_per_s": {"rev-vdW-DF2": [10.3, 10.8, 11.1], "r²SCAN+rVV10": [11.0, 11.3, 11.6], "optB88-vdW": [10.5, 10.9, 11.3], "RPBE": [11.6, 11.9, 12.1], "range": [1.3, 1.1, 1.0], "range_without_RPBE": [0.7, 0.5, 0.5]}}, "backward": {"rev-vdW-DF2_zero_point_change_to_the_top_eV": -0.05, "rev-vdW-DF2_prefactor_over_the_top_at_300_°C_per_s": "8.8e+12", "log10_rate_constant_per_s": {"rev-vdW-DF2": [8.3, 9.1, 9.7], "r²SCAN+rVV10": [7.2, 8.2, 8.9], "optB88-vdW": [8.4, 9.2, 9.8], "RPBE": [8.7, 9.5, 10.0], "range": [1.5, 1.3, 1.1], "range_without_RPBE": [1.2, 1.0, 0.9]}}}, "in_rev-vdW-DF2": {"apart": {"RuH2*": "Ru to 2 Al and 2 Ru; H to 1 Ru (×2)", "RuH*": "Ru to 2 Al and 2 Ru", "H*": "H to 2 Ru"}, "along_the_path": {"before": {"eV_against_the_top_on_the_structures_mesh": -0.19, "parting_Ru1–H2_Å": 1.82, "bonded": "Ru to 2 Al and 2 Ru; H to 1 Ru (×2)"}, "top": {"eV_against_the_top_on_the_structures_mesh": 0.0, "parting_Ru1–H2_Å": 1.97, "bonded": "Ru to 2 Al and 2 Ru; H to 1 Ru (×2)"}, "after": {"eV_against_the_top_on_the_structures_mesh": -0.02, "parting_Ru1–H2_Å": 2.26, "bonded": "Ru to 2 Al and 2 Ru; H to 2 Ru; H to 1 Ru"}}, "at_the_top": {"bonds_to_the_slab_Å": {"Ru1–Al(s)": [2.35, 2.46], "Ru1–Ru(s)": [2.52, 2.71], "H2–Ru(s)": [1.8], "H3–Ru(s)": [1.79]}, "own_bonds_Å": {"Ru1–H2": 1.97, "Ru1–H3": 1.78}, "bader_charge_e": -1.17, "bader_charges_e": {"Ru1": -0.66, "H2": -0.26, "H3": -0.25}, "work_function_eV": {"clean": 4.91, "with_it": 4.81}, "d_band_centre_of_the_bonded_atoms_when_clean_eV": -0.83, "largest_move_of_a_slab_atom_Å": 0.23, "wavenumbers_cm-1": "308i 85 123 193 336 533 1113 1228 1276", "structure_Å": "Ru1 0.00 0.00 1.69; H2 1.95 -0.07 1.40; H3 -1.71 0.47 1.78; Al(s) -1.11 -1.41 0.01; Al(s) 0.70 1.35 -0.11; Ru(s) -1.92 1.08 0.11; Ru(s) 1.51 -1.23 0.09"}}, "doubts": ["Some of these results are doubtful; see the notes after them."], "notes_on_the_results": {"doubts": ["RuH2* has a moment, but r²SCAN+rVV10 would make the whole slab a magnet. So that method ran without spin, and its energy includes rev-vdW-DF2's change with spin, of -0.00 eV."]}, "run_times": ["a search for a fragment's poses with the learned potential PET-MAD (67 atoms): 134 s on 16 vCPUs (Intel Xeon).", "a search for a step's saddles with the learned potential PET-MAD (67 atoms): 740 s on 16 vCPUs (Intel Xeon).", "rev-vdW-DF2 search for a saddle and its ends in our DFT code, with the learned potential PET-MAD choosing the steps, 2 runs (67 atoms): 551 to 2,438 s each on 16 vCPUs (AMD EPYC, Intel Xeon).", "rev-vdW-DF2 relaxation of a slab in our DFT code (64 atoms): 22 s on 16 vCPUs (AMD EPYC).", "rev-vdW-DF2 single point on a slab in our DFT code, with a search for lower electronic states, 3 runs (64 to 67 atoms): 40 to 566 s each on 16 vCPUs (AMD EPYC, Intel Xeon).", "r²SCAN+rVV10 single point on a slab in our DFT code, with a search for lower electronic states, 2 runs (64 to 67 atoms): 60 to 152 s each on 16 vCPUs (AMD EPYC).", "optB88-vdW single point on a slab in our DFT code, with a search for lower electronic states, 2 runs (64 to 67 atoms): 30 to 61 s each on 16 vCPUs (AMD EPYC, Intel Xeon).", "RPBE single point on a slab in our DFT code, with a search for lower electronic states, 2 runs (64 to 67 atoms): 22 to 26 s each on 16 vCPUs (AMD EPYC, Intel Xeon).", "searches for saddles and their ends with a learned potential, and not DFT (67 atoms): 5 s on one shared H100.", "rev-vdW-DF2 force constants of an adsorbate by finite differences in our DFT code (67 atoms): 315 s on 16 vCPUs (AMD EPYC)."]}